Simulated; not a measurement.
{"formula": "SiC", "crystal": "3C-SiC", "space_group": "F-43m", "property": "how much a point defect lowers the lattice thermal conductivity", "of": {"defect": "Ru on Si's site", "site": "4a (0, 0, 0)", "charge": 0, "unpaired_electrons": 0, "guest's_distance_from_that_site_in_r²SCAN_Å": 0.0, "masses_amu": {"Ru": 101.1, "Si": 28.1}, "1e20_per_cm3_as_percent_of_the_atoms": 0.1}, "series": ["Defects on Si's site in 3C-SiC, at a charge of 0, as scatterers of heat", "Ru on Si's site in 3C-SiC, at each charge, as a scatterer of heat", "Ru on Si's site in different crystals, at a charge of 0, as a scatterer of heat"], "method": {"programs": "VASP 6.6.1 for the forces, phono3py 4.13 for three-phonon scattering and the Boltzmann equation, FourPhonon 1.3 for four-phonon scattering, and our own scripts for the sum over the three lowest branches, isotope scattering (by Tamura's formula), relaxations, force constants and T-matrix", "steps": ["The defect's spin and starting structure were taken from a separate search of ours in VASP, among several structures. By that search's energies in r²SCAN, set against HSE06's band edges, this is its stable charge for Fermi levels from 1.03 to 2.23 eV above the valence-band top, in a gap of 2.23 eV.", "It was relaxed in r²SCAN in supercells of 64 and 216 sites, and from r²SCAN's structure in HSE06 and in PBEsol in 64, each at that method's own lattice constants. Since one k-point can distort a defect in the small supercell, r²SCAN relaxed it there with 4 symmetric ones, and the force that one alone then leaves was taken out of the other two methods' relaxations. Its distances and stretching constants are given for the large supercell in r²SCAN, and for the small one in the other two.", "In each of those, force constants were calculated for the guest and its first neighbours, and for any far-moved or spin-bearing atoms and their neighbours, by moves of ±0.02 Å, with symmetry used for equivalent atoms. In r²SCAN's small supercell that was done for the nearest 17 atoms, out to about the second neighbours, and every method takes the outer ones' part from there. HSE06 and PBEsol take the change from the small supercell to the large one from r²SCAN. Further out, to about 8 Å, the change in the force constants comes from the defect's strain and the pure crystal's third-order constants.", "Each phonon's rate of scattering is the T-matrix's, which holds to all orders for one defect in an endless crystal (after Mingo and others, 2010). It's averaged over the defect's orientations, multiplied by the concentration, and added to the phonon's other rates. A rate that is given for a frequency is a weighted mean over the phonons within about 12% of it, each scaled to it as the fourth power (or within about 20% and as the square, for the pure crystal's). So near a sharp resonance it can be far from the rate at that very frequency. Mass and bonds interfere, so their separate parts don't add up to the whole. A resonance here is a frequency at which one scattering channel's phase shift rises through an odd multiple of π/2, where that channel scatters as strongly as it can. It may be sharp or very broad, and is counted only if the shift goes on by at least 0.1π before it falls back. The shifts are found with the crystal's spectrum smoothed over about 0.2% of its highest frequency, so a resonance that needs a sharper feature of that spectrum, such as a flat band's edge, isn't counted. In 200 tests on coarser grids of frequencies and wavevectors, 96% gave the same result within 3%. In the others the lowest resonance moved by up to 60%, or was found on only one grid.", "The pure crystal was relaxed in each method, at 0 K and with no thermal expansion. HSE06's was relaxed in r²SCAN with the hybrid's change in the forces and stress added, as found in a supercell of 64 atoms.", "Its harmonic force constants come from moving each atom by ±0.02 Å, in r²SCAN in a supercell of 216 atoms. HSE06's and PBEsol's are those, plus the method's own difference from r²SCAN in 64 atoms. Each supercell has one k-point, away from Γ, and a cutoff of 420 eV. The dipoles' long-range part has VASP's Born charges in PBEsol, and the electronic permittivity in r²SCAN from our DFT code. It's multiplied by 1.02 in HSE06 and 0.92 in PBEsol, as fitted to their distant force constants.", "Its third- and fourth-order constants were fitted to the forces in small, randomly shaken supercells, in r²SCAN and in PBEsol. HSE06 has no fit of its own. It takes r²SCAN's, with the third order multiplied by 1.02, the ratio of the two methods' cubic forces in one shaken supercell.", "The conductivity is the lattice's alone, with three-phonon, four-phonon and natural isotope scattering, and is a mean over directions unless one is named. Relaxation times were summed over a mesh of 29,791 wavevectors, except in the three lowest branches, which our own script summed over 6,000 distinct ones that crowd towards Γ. There the three- and four-phonon rates are interpolated, with the three-phonon ones near Γ calculated on meshes two and four times as fine. For longer waves than were calculated, both are taken to fall as the square of the frequency. What the full solution of the Boltzmann equation adds to the relaxation times' result was taken from a mesh of 9,261 wavevectors, and the tunnelling between branches was added."], "known_error": "This method missed our pass mark against measurements at 300 K. For 11 impurities that give few free carriers, r²SCAN's added thermal resistivity is typically off by a factor of 1.6, either way, where the mark was 1.5. The worst three are off by 2.5 to 3, and the conductivity itself typically by 22%. Of 21 pairs of their samples that differ clearly, 15 are in the right order. A twelfth impurity gave no result. The change in the force constants is cut off beyond the nearest atoms, in every method alike. Against r²SCAN's own forces for a frozen sound wave, on ten dopants, that put the bonds' part of the scattering off by about 10% in the middle of the acoustic band, and by a typical factor of 1.5 (2.7 at worst) at the lowest frequencies tested, either way. Against published calculations of 12 defects, r²SCAN's added resistivity is within 40% for nine. For three shallow dopants it's about two to four times smaller than theirs, which we haven't explained."}, "results": {"r²SCAN": {"mean_conductivity_at_300_K_W_per_m_K": {"pure": 477, "1e17 per cm³": 473, "1e18 per cm³": 448, "1e19 per cm³": 364, "1e20 per cm³": 200, "1e21 per cm³": 62.2}, "defects_per_cm3_that_lower_it_by": {"a tenth": 2.1e+18, "half": 6.1e+19}, "with_1e20_defects_per_cm3": {"fall_at_300_K_percent": 58, "added_thermal_resistivity_at_300_K_m_K_per_kW": 2.9, "conductivity_at_300_K_with_part_of_the_scattering_W_per_m_K": {"the change of mass alone": 202, "the change of the bonds alone": 324}, "other_conductivities_W_per_m_K": {"at 200 K": {"pure": 921, "with_defects": 271}, "at 400 K": {"pure": 317, "with_defects": 159}, "at 600 K": {"pure": 190, "with_defects": 115}, "with boundaries that limit free paths to 20 nm, at 300 K": {"pure": 37.9, "with_defects": 30.9}, "with boundaries that limit free paths to 100 nm, at 300 K": {"pure": 115, "with_defects": 69.0}, "with boundaries that limit free paths to 1000 nm, at 300 K": {"pure": 282, "with_defects": 113}}, "below_which_half_of_the_heat_is_carried_by_relaxation_times_at_300_K": {"frequency_THz": {"pure": 5.7}, "free_path_nm": {"pure": 470}}, "mean_scattering_rates_of_phonons_at_300_K_per_ns": {"2 THz": {"by_the_defects": 0.73, "by_their_mass_alone": 0.55, "by_their_bonds_alone": 0.033, "in_the_pure_crystal": 1.9}, "3 THz": {"by_the_defects": 8.5, "by_their_mass_alone": 4.0, "by_their_bonds_alone": 0.19, "in_the_pure_crystal": 9.2}, "4 THz": {"by_the_defects": 230, "by_their_mass_alone": 24, "by_their_bonds_alone": 0.76, "in_the_pure_crystal": 8.1}, "6 THz": {"by_the_defects": 87, "by_their_mass_alone": 350, "by_their_bonds_alone": 12, "in_the_pure_crystal": 25}, "8 THz": {"by_the_defects": 66, "by_their_mass_alone": 92, "by_their_bonds_alone": 130, "in_the_pure_crystal": 28}, "12 THz": {"by_the_defects": 73, "by_their_mass_alone": 57, "by_their_bonds_alone": 51, "in_the_pure_crystal": 100}}}, "lowest_resonance": {"frequency_THz": 4.5}, "the_guest's_neighbours": [{"to": "4 C", "distance_Å": 1.99, "stretching_constant_eV_per_Å2": 10.3}], "Si's_neighbours_in_the_pure_crystal": [{"to": "4 C", "distance_Å": 1.89, "stretching_constant_eV_per_Å2": 10.0}], "principal_stiffnesses_against_moving_that_atom_alone_eV_per_Å2": {"Ru": [20.1, 20.1, 20.1], "Si in the pure crystal": [26.3, 26.3, 26.3]}}, "HSE06": {"mean_conductivity_at_300_K_W_per_m_K": {"pure": 517, "1e17 per cm³": 512, "1e18 per cm³": 483, "1e19 per cm³": 386, "1e20 per cm³": 207, "1e21 per cm³": 63.7}, "defects_per_cm3_that_lower_it_by": {"a tenth": 1.9e+18, "half": 5.4e+19}, "with_1e20_defects_per_cm3": {"fall_at_300_K_percent": 60, "added_thermal_resistivity_at_300_K_m_K_per_kW": 2.9, "conductivity_at_300_K_with_part_of_the_scattering_W_per_m_K": {"the change of mass alone": 210, "the change of the bonds alone": 350}, "other_conductivities_W_per_m_K": {"at 200 K": {"pure": 986, "with_defects": 278}, "at 400 K": {"pure": 344, "with_defects": 166}, "at 600 K": {"pure": 207, "with_defects": 120}, "with boundaries that limit free paths to 20 nm, at 300 K": {"pure": 39.1, "with_defects": 31.7}, "with boundaries that limit free paths to 100 nm, at 300 K": {"pure": 121, "with_defects": 71.5}, "with boundaries that limit free paths to 1000 nm, at 300 K": {"pure": 305, "with_defects": 117}}, "below_which_half_of_the_heat_is_carried_by_relaxation_times_at_300_K": {"frequency_THz": {"pure": 5.8}, "free_path_nm": {"pure": 510}}, "mean_scattering_rates_of_phonons_at_300_K_per_ns": {"2 THz": {"by_the_defects": 0.73, "by_their_mass_alone": 0.55, "by_their_bonds_alone": 0.034, "in_the_pure_crystal": 1.9}, "3 THz": {"by_the_defects": 8.2, "by_their_mass_alone": 4.0, "by_their_bonds_alone": 0.19, "in_the_pure_crystal": 8.5}, "4 THz": {"by_the_defects": 190, "by_their_mass_alone": 24, "by_their_bonds_alone": 0.76, "in_the_pure_crystal": 7.4}, "6 THz": {"by_the_defects": 94, "by_their_mass_alone": 340, "by_their_bonds_alone": 12, "in_the_pure_crystal": 22}, "8 THz": {"by_the_defects": 69, "by_their_mass_alone": 92, "by_their_bonds_alone": 130, "in_the_pure_crystal": 28}, "12 THz": {"by_the_defects": 72, "by_their_mass_alone": 57, "by_their_bonds_alone": 48, "in_the_pure_crystal": 91}}}, "lowest_resonance": {"frequency_THz": 4.5}, "the_guest's_neighbours": [{"to": "4 C", "distance_Å": 1.98, "stretching_constant_eV_per_Å2": 11.2}], "Si's_neighbours_in_the_pure_crystal": [{"to": "4 C", "distance_Å": 1.88, "stretching_constant_eV_per_Å2": 10.5}], "principal_stiffnesses_against_moving_that_atom_alone_eV_per_Å2": {"Ru": [21.3, 21.3, 21.3], "Si in the pure crystal": [27.0, 27.0, 27.0]}}, "PBEsol": {"mean_conductivity_at_300_K_W_per_m_K": {"pure": 463, "1e17 per cm³": 458, "1e18 per cm³": 432, "1e19 per cm³": 347, "1e20 per cm³": 186, "1e21 per cm³": 57.7}, "defects_per_cm3_that_lower_it_by": {"a tenth": 1.9e+18, "half": 5.5e+19}, "with_1e20_defects_per_cm3": {"fall_at_300_K_percent": 60, "added_thermal_resistivity_at_300_K_m_K_per_kW": 3.2, "conductivity_at_300_K_with_part_of_the_scattering_W_per_m_K": {"the change of mass alone": 191, "the change of the bonds alone": 305}, "other_conductivities_W_per_m_K": {"at 200 K": {"pure": 892, "with_defects": 254}, "at 400 K": {"pure": 306, "with_defects": 148}, "at 600 K": {"pure": 182, "with_defects": 106}, "with boundaries that limit free paths to 20 nm, at 300 K": {"pure": 37.5, "with_defects": 30.2}, "with boundaries that limit free paths to 100 nm, at 300 K": {"pure": 113, "with_defects": 67.0}, "with boundaries that limit free paths to 1000 nm, at 300 K": {"pure": 279, "with_defects": 109}}, "below_which_half_of_the_heat_is_carried_by_relaxation_times_at_300_K": {"frequency_THz": {"pure": 5.5}, "free_path_nm": {"pure": 510}}, "mean_scattering_rates_of_phonons_at_300_K_per_ns": {"2 THz": {"by_the_defects": 0.92, "by_their_mass_alone": 0.64, "by_their_bonds_alone": 0.043, "in_the_pure_crystal": 2.6}, "3 THz": {"by_the_defects": 14, "by_their_mass_alone": 4.9, "by_their_bonds_alone": 0.26, "in_the_pure_crystal": 8.7}, "4 THz": {"by_the_defects": 530, "by_their_mass_alone": 33, "by_their_bonds_alone": 1.1, "in_the_pure_crystal": 7.2}, "6 THz": {"by_the_defects": 63, "by_their_mass_alone": 290, "by_their_bonds_alone": 35, "in_the_pure_crystal": 25}, "8 THz": {"by_the_defects": 78, "by_their_mass_alone": 80, "by_their_bonds_alone": 110, "in_the_pure_crystal": 32}, "12 THz": {"by_the_defects": 84, "by_their_mass_alone": 59, "by_their_bonds_alone": 58, "in_the_pure_crystal": 100}}}, "lowest_resonance": {"frequency_THz": 4.1}, "the_guest's_neighbours": [{"to": "4 C", "distance_Å": 1.98, "stretching_constant_eV_per_Å2": 10.5}], "Si's_neighbours_in_the_pure_crystal": [{"to": "4 C", "distance_Å": 1.89, "stretching_constant_eV_per_Å2": 10.1}], "principal_stiffnesses_against_moving_that_atom_alone_eV_per_Å2": {"Ru": [19.1, 19.1, 19.1], "Si in the pure crystal": [25.2, 25.2, 25.2]}}}, "agreement": "At 300 K, 1e20 of these defects per cm³ lower the mean conductivity by 58% in r²SCAN, 60% in HSE06 and 60% in PBEsol. So the methods agree closely on the added resistivity, whose largest value is 1.11 times the smallest. Beside that of the Si that it replaces, the guest's mean stiffness is 24% lower in r²SCAN, 21% lower in HSE06 and 24% lower in PBEsol. In every method the change of mass alone scatters more than that of the bonds. The lowest resonance is at 4.5 THz in r²SCAN, 4.5 THz in HSE06 and 4.1 THz in PBEsol.", "structure": {"host": {"cell_in_Å": {"r²SCAN": {"a": 4.354}, "HSE06": {"a": 4.344}, "PBEsol": {"a": 4.358}}, "sites_in_r²SCAN": [["Si", "4a", 0.0, 0.0, 0.0], ["C", "4c", 0.25, 0.25, 0.25]], "starting_structure": "a measured one from the Crystallography Open Database"}, "the_guest's_place_in_r²SCAN_as_fractions_of_the_cell": [0.0, 0.0, 0.0], "nearby_atoms_in_r²SCAN_in_Å_from_the_guest_with_x_along_a_and_y_in_the_plane_of_a_and_b": [["Ru", 0.0, 0.0, 0.0], ["C", 1.15, 1.15, 1.15], ["C", -1.15, -1.15, 1.15], ["C", -1.15, 1.15, -1.15], ["C", 1.15, -1.15, -1.15], ["Si", -2.19, -2.19, -0.01], ["Si", -2.19, 0.0, -2.2], ["Si", 2.2, 0.0, 2.19], ["Si", 0.01, -2.19, 2.19], ["Si", 2.2, -2.19, 0.0], ["Si", 0.0, -2.19, -2.2], ["Si", -2.19, 2.2, 0.0], ["Si", -2.19, 0.01, 2.19], ["Si", 0.0, 2.2, 2.19], ["Si", 2.2, 2.2, -0.01], ["Si", 0.01, 2.2, -2.2], ["Si", 2.2, 0.01, -2.2]]}, "notes": {"on all the methods": ["These values are for this defect alone, spread at random, with no clusters or precipitates. The higher concentrations may be far more than the crystal can dissolve.", "Spin–orbit coupling is left out.", "In r²SCAN, the added resistivity at 1e20 per cm³ changes by 5.8% without the finest mesh of wavevectors, by relaxation times, and by 0.45% if the second neighbours' own force constants come from the strain alone.", "In the small supercell, one k-point leaves a force of up to 0.14 eV/Å in r²SCAN on the structure that was relaxed with several. So the defect feels its periodic images strongly there, and the other methods' differences from r²SCAN are less sure.", "The pure crystal's own force constants and scattering rates were calculated once beforehand, in 93 core-hours, which the runs below leave out."], "on PBEsol": ["Left free, it lost some of the symmetry of r²SCAN's structure in the small supercell, but gained only 2 meV by that. The single k-point lacks that symmetry too and is the likely cause, so it was relaxed again with the symmetry held, and that is the structure used."]}, "run_times": ["r²SCAN relaxation in VASP, 2 runs (64 to 216 atoms): 184 to 761 s each on 32 vCPUs (AMD EPYC, Intel Xeon).", "r²SCAN relaxation in VASP (64 atoms): 49 s on 16 vCPUs (Intel Xeon).", "r²SCAN force constants in VASP (64 atoms): 543 s on 16 vCPUs (AMD EPYC).", "the change in the force constants, and the supercell's stability, 4 runs: 1 to 2 s each on 4 vCPUs (AMD EPYC).", "r²SCAN force constants in VASP, 2 runs (216 atoms): 648 to 1,120 s each on 32 vCPUs (AMD EPYC, Intel Xeon).", "the T-matrix, and the Boltzmann equation in phono3py, 3 runs: 310 to 494 s each on 16 vCPUs (AMD EPYC).", "the scattering's phase shifts, for any resonances, 3 runs: 80 to 85 s each on 16 vCPUs (AMD EPYC, Intel Xeon).", "HSE06 relaxation in VASP (64 atoms): 242 s on 16 vCPUs (Intel Xeon).", "HSE06 force constants in VASP (64 atoms): 565 s on 16 vCPUs (AMD EPYC).", "PBEsol relaxation in VASP, 2 runs (64 atoms): 45 to 63 s each on 16 vCPUs (AMD EPYC, Intel Xeon).", "PBEsol force constants in VASP (64 atoms): 131 s on 16 vCPUs (Intel Xeon)."]}